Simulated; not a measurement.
{"material": "amorphous SiO₂/largely crystalline HfO₂ with an oxide layer of 75% Tm and 25% Po", "family": "dipole layers between amorphous silica and largely crystalline hafnia", "design": {"dopant": "Po", "codopant": "Tm", "share": 75}, "added_cations_1e14_per_cm2": {"Po": 1.81, "Tm": 5.44}, "method": "Learned potentials made this structure. NEP89 quenched the two films, and PET-MAD relaxed them, and then, with every mass set to 25 u, melted the middle of the stack at 5000 K, held it at 3200 K for 4.5 ps, cooled it to 1400 K in 9 ps and then to 100 K, and relaxed it. r²SCAN in our DFT code at 500 eV (PAW, Γ point, dipole correction) then relaxed it for up to 12 steps, towards 0.12 eV/Å. Atoms tagged 0 stayed where the potentials put them, and those tagged 2 moved as one body. The undoped stacks' and crystalline oxides' values were calculated beforehand in our DFT code, with the same PAW files. A threshold shift is the vacuum step of a blank, which is the same stack with a layer of HfO₂, less this stack's. The learned potential is poor for open 4f shells, so it melted Lu in place of Tm, and only the DFT relaxation tells the two apart. There Tm is trivalent, with its 4f electrons held in the core, so their levels are left out of the gap.", "check_against_measurements": "This method missed its check: for six elements, differences between mean shifts were 0.32 V off, where 0.25 was allowed and predicting no change gives 0.44. That supports a large change's direction, and not its size. The other quantities are unchecked. No measured shift was compared for Po. No measured shift was compared for Tm.", "limits": "There is no silicon channel, gate metal or fixed charge, and the layer was put at the interface by hand. The potentials have no explicit long-range electrostatics. PET-MAD's energies favour large dipoles more than r²SCAN's do, so it probably exaggerates differences between layers. The slab's free faces can set its gap. The melt's height is fixed by an assumed volume for each oxide, which the added thickness mostly repeats.", "note": "This is one small glass. Its step scatters from glass to glass by 0.6 to 1.2 V, depending on the layer, so only the mean of many is a prediction. A state's shares are as our DFT code divides it among the atoms, and another division would give other shares.", "caution": "Some of these results are doubtful; see the notes after them.", "zero_of_the_shifts": "The blank only adds HfO₂ to HfO₂, which should shift nothing, yet its vacuum step lies 0.26 ± 0.05 V from that of the stack with no layer, for an unknown cause. So the zero of these shifts is unsure by about that much, and those from the blank were mostly more negative than the measured ones.", "threshold_shift_of_all_cells_V": {"mean": -0.529, "standard_error": 0.073, "cells": 125, "mean_from_the_stack_with_no_layer": -0.262}, "r2SCAN": {"vacuum_step_hafnia_less_silica_eV": -2.237, "slab_gap_eV": 3.29, "highest_filled_state_shares": {"O": 0.95, "Si": 0.04, "Hf": 0.0, "Tm": 0.01, "Po": 0.0}, "lowest_empty_state_shares": {"O": 0.38, "Si": 0.0, "Hf": 0.62, "Tm": 0.0, "Po": 0.0}, "threshold_shift_V": 0.562, "largest_force_left_eV_per_angstrom": 0.066, "dopants": {"Po": {"effective_coordination_number": 3.76, "oxygen_bond_angstrom": 2.059, "share_of_its_oxygens_on_Si": 0.75, "share_of_its_oxygens_on_Hf": 0.12}, "Tm": {"effective_coordination_number": 5.38, "oxygen_bond_angstrom": 2.219, "share_of_its_oxygens_on_Si": 0.4, "share_of_its_oxygens_on_Hf": 0.64}}, "Si_O_Si_bridges": 42, "oxygens_on_one_Si": 14, "O_O_bonds": 0}, "structure_from_the_learned_potentials": {"cell_angstrom": [10.5, 10.5, 29.0], "elements": "O O O Si O O O Si Si Si O O O O Si O O O O O O O O O O Si Si O O O Si Si O Si O O Si O O O Si Si Si O Si O O Si O O O O O O O O Si O Si O O Si Si O Si O Si Si O Si O O O Hf O O Hf O O Hf O O O Hf O O Hf Hf Hf O O Hf Hf O O O Hf Hf O O O O O O O Hf O Hf Hf Hf O O O O O O O Hf O O Hf O O Hf O Hf O O O Hf Hf O Hf O O O O O O O O Hf Hf O O Tm O O O O O Tm Po O O Tm Tm O Tm O O Po O Tm O", "tags": "100111011010110110000010100110101110001000001010011100100010110000110111221221111112122221112211212222122111121212221111221121111111212112222121111111111111111111111", "positions_angstrom": [[6.695, 1.361, 11.506], [8.244, 7.063, 5.006], [1.873, 1.411, 6.826], [2.064, 2.905, 11.215], [0.682, 7.017, 11.604], [2.484, 6.186, 9.932], [1.326, 9.439, 7.095], [7.231, 5.537, 11.08], [9.886, 2.757, 9.425], [7.905, 9.722, 8.302], [7.566, 3.952, 11.486], [9.821, 8.393, 6.285], [7.716, 9.471, 12.144], [2.488, 1.219, 11.174], [4.308, 3.884, 6.215], [0.422, 9.907, 11.428], [5.907, 3.104, 9.686], [9.495, 9.501, 8.632], [7.973, 9.884, 5.091], [5.726, 4.216, 5.492], [7.394, 2.097, 5.359], [3.8, 10.243, 7.32], [9.126, 1.936, 17.148], [7.485, 3.846, 7.408], [7.44, 5.7, 9.414], [7.238, 3.66, 5.795], [0.405, 1.994, 6.575], [0.612, 2.46, 10.411], [8.325, 6.435, 11.9], [1.698, 5.361, 7.562], [4.203, 9.655, 12.741], [2.68, 9.256, 7.943], [3.373, 3.594, 10.425], [1.911, 10.237, 10.938], [8.49, 2.08, 9.921], [7.784, 0.582, 7.421], [1.443, 4.853, 6.031], [3.001, 4.612, 5.521], [1.312, 4.412, 11.552], [8.394, 4.509, 5.017], [8.338, 4.94, 8.266], [3.43, 1.327, 7.215], [1.965, 6.646, 8.501], [0.536, 7.417, 8.558], [6.706, 10.264, 11.19], [4.382, 4.26, 7.819], [9.545, 4.315, 9.174], [0.031, 8.687, 7.687], [7.431, 8.528, 7.263], [2.329, 9.671, 9.477], [10.094, 3.504, 15.494], [6.088, 7.172, 17.057], [0.649, 3.451, 5.938], [0.347, 5.81, 5.228], [7.035, 9.852, 9.636], [4.195, 2.248, 6.128], [9.213, 5.822, 5.543], [9.158, 5.789, 7.17], [2.772, 1.633, 13.983], [9.852, 1.128, 5.695], [2.838, 6.356, 12.618], [8.814, 3.629, 16.716], [8.248, 0.815, 5.867], [3.086, 7.684, 7.882], [8.273, 8.459, 5.848], [10.147, 2.132, 7.97], [1.856, 5.903, 11.402], [4.377, 3.305, 9.184], [3.798, 1.894, 8.687], [7.14, 2.643, 10.633], [2.768, 9.291, 12.059], [1.244, 1.024, 14.282], [9.212, 1.108, 21.718], [5.288, 9.945, 22.418], [6.548, 5.196, 18.706], [4.014, 2.802, 23.616], [5.487, 6.265, 22.106], [1.355, 0.868, 17.562], [9.512, 8.045, 21.283], [0.995, 4.595, 19.24], [4.689, 6.404, 19.921], [3.306, 2.267, 15.377], [0.71, 6.6, 14.744], [2.908, 7.828, 23.362], [5.679, 9.438, 20.18], [1.12, 4.478, 21.923], [5.381, 2.732, 22.076], [7.842, 1.065, 23.254], [0.45, 6.474, 21.906], [0.343, 2.654, 19.942], [4.316, 0.738, 17.717], [2.684, 9.912, 17.503], [2.668, 4.481, 23.225], [3.469, 9.783, 23.811], [8.93, 4.059, 21.357], [7.184, 6.828, 21.024], [0.049, 2.676, 22.183], [10.306, 1.195, 18.612], [6.087, 8.214, 22.907], [6.936, 6.053, 23.603], [3.874, 4.385, 21.58], [6.402, 4.451, 21.699], [1.487, 5.262, 17.404], [8.802, 9.586, 23.216], [1.213, 8.423, 22.453], [1.628, 7.092, 16.414], [9.064, 9.997, 17.818], [8.268, 5.293, 19.746], [4.588, 4.336, 19.402], [8.063, 7.687, 22.777], [8.875, 1.111, 14.358], [9.21, 2.735, 23.735], [3.352, 6.324, 15.619], [1.537, 2.811, 23.788], [1.638, 6.237, 23.667], [1.192, 0.819, 22.247], [4.179, 8.344, 18.183], [9.835, 8.269, 18.616], [2.914, 10.018, 19.719], [1.955, 6.333, 20.343], [10.299, 9.915, 21.654], [3.941, 7.855, 21.704], [10.088, 7.534, 16.835], [6.103, 7.545, 18.985], [6.225, 0.122, 23.993], [3.069, 7.897, 19.793], [1.547, 8.231, 18.347], [4.704, 4.024, 17.368], [5.087, 4.337, 14.899], [4.61, 0.56, 19.665], [6.335, 5.241, 16.275], [10.134, 6.064, 19.891], [7.974, 4.379, 23.101], [6.362, 0.265, 15.959], [6.505, 1.004, 21.689], [8.068, 8.84, 15.428], [9.303, 4.201, 18.256], [6.735, 2.818, 23.584], [9.366, 6.111, 23.113], [3.891, 1.006, 21.74], [4.093, 6.093, 23.625], [8.309, 0.189, 16.042], [2.767, 1.202, 23.386], [2.765, 3.766, 19.13], [8.114, 7.322, 18.81], [5.991, 8.512, 15.419], [5.262, 2.521, 19.937], [2.445, 2.85, 12.948], [5.761, 5.856, 11.602], [2.289, 8.968, 15.811], [9.802, 8.301, 13.345], [3.062, 4.34, 16.08], [10.256, 2.389, 13.797], [0.04, 9.995, 19.738], [7.175, 3.216, 16.509], [1.446, 8.007, 13.344], [9.042, 6.981, 14.975], [5.183, 9.84, 11.496], [4.81, 6.067, 13.435], [8.387, 5.195, 16.096], [6.592, 6.578, 14.666], [9.324, 8.253, 11.403], [3.91, 0.514, 13.63], [5.316, 2.133, 16.209], [4.662, 8.453, 13.713]]}, "structure_after_r2SCAN": {"cell_angstrom": [10.5, 10.5, 29.0], "elements": "O O O Si O O O Si Si Si O O O O Si O O O O O O O O O O Si Si O O O Si Si O Si O O Si O O O Si Si Si O Si O O Si O O O O O O O O Si O Si O O Si Si O Si O Si Si O Si O O O Hf O O Hf O O Hf O O O Hf O O Hf Hf Hf O O Hf Hf O O O Hf Hf O O O O O O O Hf O Hf Hf Hf O O O O O O O Hf O O Hf O O Hf O Hf O O O Hf Hf O Hf O O O O O O O O Hf Hf O O Tm O O O O O Tm Po O O Tm Tm O Tm O O Po O Tm O", "tags": "100111011010110110000010100110101110001000001010011100100010110000110111221221111112122221112211212222122111121212221111221121111111212112222121111111111111111111111", "positions_angstrom": [[6.683, 1.347, 11.514], [8.244, 7.063, 5.006], [1.873, 1.411, 6.826], [2.049, 2.933, 11.194], [0.657, 7.058, 11.513], [2.497, 6.175, 9.914], [1.326, 9.439, 7.095], [7.26, 5.505, 11.095], [9.874, 2.744, 9.42], [7.905, 9.722, 8.302], [7.615, 3.919, 11.485], [9.821, 8.393, 6.285], [7.749, 9.477, 12.092], [2.492, 1.238, 11.128], [4.308, 3.884, 6.215], [0.374, 9.987, 11.373], [5.917, 3.1, 9.683], [9.495, 9.501, 8.632], [7.973, 9.884, 5.091], [5.726, 4.216, 5.492], [7.394, 2.097, 5.359], [3.8, 10.243, 7.32], [9.087, 1.457, 16.817], [7.485, 3.846, 7.408], [7.498, 5.723, 9.441], [7.238, 3.66, 5.795], [0.405, 1.994, 6.575], [0.586, 2.462, 10.428], [8.307, 6.423, 11.98], [1.698, 5.361, 7.562], [4.224, 9.596, 12.697], [2.68, 9.256, 7.943], [3.39, 3.598, 10.431], [1.892, 10.269, 10.907], [8.491, 2.046, 9.931], [7.784, 0.582, 7.421], [1.443, 4.853, 6.031], [3.001, 4.612, 5.521], [1.308, 4.436, 11.517], [8.394, 4.509, 5.017], [8.338, 4.94, 8.266], [3.43, 1.327, 7.215], [1.965, 6.646, 8.501], [0.536, 7.417, 8.558], [6.708, 10.25, 11.172], [4.382, 4.26, 7.819], [9.535, 4.297, 9.172], [0.031, 8.687, 7.687], [7.431, 8.528, 7.263], [2.31, 9.669, 9.469], [10.039, 2.983, 15.057], [6.051, 6.506, 16.938], [0.649, 3.451, 5.938], [0.347, 5.81, 5.228], [7.027, 9.851, 9.621], [4.195, 2.248, 6.128], [9.213, 5.822, 5.543], [9.158, 5.789, 7.17], [2.706, 1.498, 13.817], [9.852, 1.128, 5.695], [2.814, 6.412, 12.549], [8.842, 3.148, 16.286], [8.248, 0.815, 5.867], [3.086, 7.684, 7.882], [8.273, 8.459, 5.848], [10.147, 2.132, 7.97], [1.817, 5.934, 11.366], [4.385, 3.304, 9.181], [3.798, 1.894, 8.687], [7.14, 2.626, 10.631], [2.751, 9.341, 12.032], [1.291, 0.649, 13.931], [9.314, 0.707, 21.333], [5.391, 9.543, 22.034], [6.703, 4.543, 18.412], [4.117, 2.401, 23.231], [5.59, 5.864, 21.721], [1.228, 0.445, 17.232], [9.608, 7.654, 20.865], [1.123, 4.204, 18.955], [4.848, 6.027, 19.51], [3.077, 2.003, 15.299], [0.648, 6.339, 14.414], [3.01, 7.426, 22.978], [5.791, 9.036, 19.818], [1.222, 4.077, 21.538], [5.484, 2.331, 21.691], [7.944, 0.664, 22.869], [0.553, 6.073, 21.521], [0.525, 2.27, 19.604], [4.195, 0.423, 17.344], [2.624, 9.569, 17.158], [2.77, 4.08, 22.84], [3.571, 9.381, 23.426], [9.03, 3.612, 20.99], [7.272, 6.45, 20.646], [0.152, 2.275, 21.798], [10.23, 0.84, 18.324], [6.19, 7.812, 22.523], [7.039, 5.651, 23.218], [3.976, 3.984, 21.195], [6.505, 4.049, 21.314], [1.254, 4.888, 17.082], [8.904, 9.185, 22.831], [1.316, 8.022, 22.068], [1.537, 6.671, 16.094], [8.878, 9.594, 17.727], [8.412, 4.779, 19.32], [4.83, 3.922, 19.014], [8.165, 7.286, 22.392], [8.896, 0.466, 14.165], [9.313, 2.334, 23.351], [3.349, 5.913, 15.505], [1.639, 2.41, 23.403], [1.741, 5.835, 23.282], [1.294, 0.418, 21.863], [4.343, 8.143, 17.726], [9.881, 7.901, 18.318], [2.984, 9.585, 19.388], [2.094, 5.961, 19.996], [10.402, 9.514, 21.27], [4.044, 7.454, 21.32], [10.074, 7.339, 16.495], [6.309, 7.203, 18.732], [6.328, -0.279, 23.609], [3.226, 7.496, 19.361], [1.637, 7.813, 18.015], [4.937, 3.481, 17.032], [5.066, 3.848, 14.566], [4.665, 0.129, 19.223], [6.391, 4.736, 15.926], [10.252, 5.609, 19.568], [8.076, 3.977, 22.716], [6.261, -0.166, 15.782], [6.607, 0.602, 21.304], [7.831, 8.318, 15.384], [9.346, 3.652, 17.888], [6.838, 2.416, 23.199], [9.469, 5.71, 22.728], [3.994, 0.604, 21.355], [4.195, 5.692, 23.24], [8.187, -0.318, 15.858], [2.87, 0.8, 23.002], [2.948, 3.634, 18.478], [8.247, 6.775, 18.438], [5.708, 8.057, 15.472], [5.284, 2.068, 19.583], [2.363, 2.803, 12.912], [5.748, 5.747, 11.516], [2.204, 8.596, 15.475], [9.805, 8.316, 13.329], [3.038, 3.942, 16.167], [10.134, 1.767, 13.445], [0.165, 9.624, 19.371], [7.238, 2.729, 15.95], [1.462, 8.05, 13.336], [8.937, 6.66, 14.598], [5.202, 9.769, 11.454], [4.68, 5.64, 13.296], [8.444, 4.787, 15.78], [6.413, 6.205, 14.473], [9.333, 8.257, 11.401], [4.031, 0.53, 13.546], [5.273, 1.746, 15.629], [4.574, 8.391, 13.68]]}, "notes_on_the_results": {"known_limit": "Where our DFT code holds a lanthanide's 4f shell in the core, it uses pslibrary's PAW files with an added f projector. That projector was set by agreement with VASP, so a repeat in VASP isn't wholly independent. "}, "run_times": ["melt and quench of 2 cells with the learned potential PET-MAD, 64 runs (165 atoms): 2,279 to 7,648 s each on 4 vCPUs (AMD EPYC, Intel Xeon).", "r²SCAN relaxation in our DFT code, 127 runs (165 atoms): 363 to 1,879 s each on 16 vCPUs (AMD EPYC, Intel Xeon).", "HSE06 single point in our DFT code, 4 runs (165 atoms): 775 to 1,304 s each on 16 vCPUs (AMD EPYC, Intel Xeon)."]}